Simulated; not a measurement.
{"formula": "Y3ScAu2", "space_group": "Pmc2_1", "property": "orbital make-up of the electronic states", "method": {"name": "r²SCAN, with Löwdin's projections of the states", "program": "our DFT code", "known_error": "In our tests on 61 crystals, our DFT code and VASP agreed within 0.05 eV on a centre and 1 point on a share nine times in ten, but another choice of orbitals often changes a share by 10 to 60% of itself, and typically moves a centre by 0.1 eV, or by 0.3 for an early metal's d and 0.7 for a metal's p."}, "notes": ["Our DFT code projects the states on free atoms' orbitals, made orthogonal by Löwdin's method, and our own script averages over energy, so counts and shares are approximate.", "A shell's centre is the mean energy of the middle 80% of its filled states, over all its element's atoms, and its marks are the means around their 10% and 90% points. Its count includes its share of the bonds, so a formally empty shell has one too.", "Energies are from the Fermi level, and states are counted down to −12 eV, or −17 for Y 4d and Sc 3d. A shell may have gaps between its marks, so its centre is a mean and needn't be a level. Weight in a distant band can pull a mark far out, and the centre too.", "Densities of states are of both spins, and are converged to about 5%, except beside narrow peaks and in dips. Those at the Fermi level are averaged over about 0.1 eV, so beside a steep edge they take in its tail.", "The rest of the states lies in shells that aren't named, such as most elements' outer s, or in no orbital, as between the atoms. Most metals' empty p shells aren't projected on, so their neighbours' counts and shares take in part of that weight.", "The d shells of Y and Sc are wide enough to take in part of the neighbours' states, so their weight in the filled states and at the Fermi level can be too high.", "These states are calculated without spin–orbit coupling, which would split Au 5d."], "values": {"filled_shells": {"Y 4d": {"electrons_per_atom": 2.2, "centre_eV": -1.73, "lower_mark_eV": -5.1, "upper_mark_eV": -0.2}, "Sc 3d": {"electrons_per_atom": 1.7, "centre_eV": -1.21, "lower_mark_eV": -4.8, "upper_mark_eV": -0.1}, "Au 5d": {"electrons_per_atom": 9.5, "centre_eV": -5.12, "lower_mark_eV": -5.4, "upper_mark_eV": -4.9}}, "states_at_the_fermi_level_per_eV_per_atom": 0.87, "mean_states_per_eV_per_atom_in_ranges_from_the_fermi_level": {"−1.5 to 0 eV": 0.77, "−0.3 to 0 eV": 0.99, "0 to 0.3 eV": 0.72, "0 to 1.5 eV": 1.07}, "shares_at_the_fermi_level_percent": {"Y 4d": 53, "Sc 3d": 24, "Au 5d": 3, "the rest": 21}, "states_at_the_fermi_level_per_eV_per_atom_of_its_element": {"Y 4d": 0.92, "Sc 3d": 1.23, "Au 5d": 0.074}}, "structure": {"cell": {"a": 4.935, "b": 8.882, "c": 6.902}, "sites": [["Y", "2a", 0, 0.0726, 0], ["Y", "2a", 0, 0.3412, 0.3551], ["Y", "2b", 0.5, 0.1725, 0.6587], ["Sc", "2b", 0.5, 0.4243, 0.0187], ["Au", "2a", 0, 0.3448, 0.7737], ["Au", "2b", 0.5, 0.1582, 0.2423]], "relaxed_in": "r²SCAN", "starting_structure": "a calculated one from the Alexandria database"}, "ground_state": {"method": "r²SCAN", "program": "our DFT code", "energy_above_hull_meV_per_atom": 47, "magnetic_order": "none"}, "notes_on_the_results": {"notes": ["Within 1.5 eV of the Fermi level the density of states, per eV and atom and averaged over about 0.1 eV, is highest (2.09) at +1.00 eV. Within 1.5 eV of the Fermi level it is lowest (0.21) at +0.55 eV."]}, "run_times": {"this_property": ["Our DFT code, r²SCAN single point with density of states (12 atoms, 140 k-points, 1,040-point k-mesh for the density of states): 79 s on 16 vCPUs (AMD EPYC)."]}}